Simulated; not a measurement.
{"formula": "KNaReH9", "space_group": "Pnma", "property": "Raman spectrum", "method": {"name": "harmonic modes at Γ, from force constants, Born charges and Raman tensors by perturbation theory in r²SCAN, with Placzek's formula for a powder's areas at 532 nm and 300 K, off resonance", "program": "The DFT code, with our own scripts for the modes, their symmetries and their areas", "known_error": "In our tests on 40 insulators, half of 110 measured Raman lines were met within 1.4%, and nine in ten within 7%; the line of largest area was the one that is measured strongest in 8 of 10 crystals (whose spectra we took from memory), and no efficiency was set against a measured one."}, "notes": ["Strongest means of largest area. Widths aren't calculated, and a narrow line may stand taller.", "Only a few kinds of bond are examined in naming a mode's motion, so it may also stretch others.", "The values leave out spin–orbit coupling.", "The remaining notes are on the crystal's structure and ground state.", "The gap in r²SCAN is typically 20 to 30% too narrow, by our tests.", "With spin–orbit coupling a gap in r²SCAN is usually too narrow, so it needn't be nearer the real one than the gap without."], "structure": {"cell": {"a": 9.122, "b": 5.386, "c": 10.078}, "sites": [["K", "4c", 0.0313, 0.25, 0.1734], ["Na", "4c", 0.1337, 0.25, 0.5748], ["Re", "4c", 0.2698, 0.25, 0.8826], ["H", "4c", 0.088, 0.25, 0.8667], ["H", "4c", 0.3383, 0.25, 0.0372], ["H", "4c", 0.3752, 0.25, 0.7484], ["H", "8d", 0.0973, 0.5299, 0.394], ["H", "8d", 0.1909, 0.0212, 0.9737], ["H", "8d", 0.2172, 0.0283, 0.7732]], "relaxed_in": "r²SCAN", "starting_structure": "a calculated one from the Materials Project"}, "values": {"lines_allowed_by_symmetry": 72, "strongest_line_cm-1": 2095, "strongest_line_percent_of_area": 35, "strongest_line_efficiency_1e-9_per_cm_per_sr": 380, "total_efficiency_1e-9_per_cm_per_sr": 1100, "lines": [{"frequency_cm-1": 48, "symmetry": "Ag", "area_percent_of_strongest": null, "kinetic_energy_and_motion": "Re 80%; shifts ReH₉ groups"}, {"frequency_cm-1": 57, "symmetry": "B3g", "area_percent_of_strongest": "<1", "kinetic_energy_and_motion": "Re 93%; shifts ReH₉ groups"}, {"frequency_cm-1": 58, "symmetry": "B1g", "area_percent_of_strongest": "<1", "kinetic_energy_and_motion": "Re 84%; shifts ReH₉ groups"}, {"frequency_cm-1": 63, "symmetry": "Ag", "area_percent_of_strongest": "<1", "kinetic_energy_and_motion": "Re 73%, K 20%; shifts ReH₉ groups"}, {"frequency_cm-1": 77, "symmetry": "B2g", "area_percent_of_strongest": "<1", "kinetic_energy_and_motion": "Re 77%, K 16%; shifts ReH₉ groups"}, {"frequency_cm-1": 93, "symmetry": "B2g", "area_percent_of_strongest": "<1", "kinetic_energy_and_motion": "Re 93%; shifts ReH₉ groups"}, {"frequency_cm-1": 99, "symmetry": "Ag", "area_percent_of_strongest": 2, "kinetic_energy_and_motion": "K 72%, Re 20%"}, {"frequency_cm-1": 104, "symmetry": "B2g", "area_percent_of_strongest": "<1", "kinetic_energy_and_motion": "K 68%, Re 15%"}, {"frequency_cm-1": 105, "symmetry": "B3g", "area_percent_of_strongest": "<1", "kinetic_energy_and_motion": "K 92%"}, {"frequency_cm-1": 105, "symmetry": "B1g", "area_percent_of_strongest": "<1", "kinetic_energy_and_motion": "K 78%"}, {"frequency_cm-1": 105, "symmetry": "Ag", "area_percent_of_strongest": 1, "kinetic_energy_and_motion": "K 65%, Na 23%"}, {"frequency_cm-1": 120, "symmetry": "B2g", "area_percent_of_strongest": "<1", "kinetic_energy_and_motion": "K 88%"}, {"frequency_cm-1": 131, "symmetry": "B2g", "area_percent_of_strongest": "<1", "kinetic_energy_and_motion": "Na 94%"}, {"frequency_cm-1": 132, "symmetry": "B3g", "area_percent_of_strongest": "<1", "kinetic_energy_and_motion": "Na 86%"}, {"frequency_cm-1": 139, "symmetry": "Ag", "area_percent_of_strongest": "<1", "kinetic_energy_and_motion": "Na 80%"}, {"frequency_cm-1": 142, "symmetry": "Ag", "area_percent_of_strongest": "<1", "kinetic_energy_and_motion": "Na 78%, K 19%"}, {"frequency_cm-1": 142, "symmetry": "B1g", "area_percent_of_strongest": "<1", "kinetic_energy_and_motion": "Na 89%"}, {"frequency_cm-1": 166, "symmetry": "B2g", "area_percent_of_strongest": "<1", "kinetic_energy_and_motion": "Na 74%, K 23%"}, {"frequency_cm-1": 254, "symmetry": "B2g", "area_percent_of_strongest": "<1", "kinetic_energy_and_motion": "H 95%; turns ReH₉ groups"}, {"frequency_cm-1": 266, "symmetry": "Ag", "area_percent_of_strongest": 5, "kinetic_energy_and_motion": "H 94%; turns ReH₉ groups"}, {"frequency_cm-1": 305, "symmetry": "B1g", "area_percent_of_strongest": "<1", "kinetic_energy_and_motion": "H 100%; turns ReH₉ groups"}, {"frequency_cm-1": 311, "symmetry": "B3g", "area_percent_of_strongest": "<1", "kinetic_energy_and_motion": "H 95%; turns ReH₉ groups"}, {"frequency_cm-1": 350, "symmetry": "B1g", "area_percent_of_strongest": "<1", "kinetic_energy_and_motion": "H 99%; turns ReH₉ groups"}, {"frequency_cm-1": 350, "symmetry": "B3g", "area_percent_of_strongest": "<1", "kinetic_energy_and_motion": "H 100%; turns ReH₉ groups"}, {"frequency_cm-1": 376, "symmetry": "B2g", "area_percent_of_strongest": "<1", "kinetic_energy_and_motion": "H 98%; bends ReH₉ groups"}, {"frequency_cm-1": 377, "symmetry": "Ag", "area_percent_of_strongest": "<1", "kinetic_energy_and_motion": "H 99%; bends ReH₉ groups"}, {"frequency_cm-1": 499, "symmetry": "Ag", "area_percent_of_strongest": "<1", "kinetic_energy_and_motion": "H 100%; bends ReH₉ groups"}, {"frequency_cm-1": 509, "symmetry": "B2g", "area_percent_of_strongest": "<1", "kinetic_energy_and_motion": "H 99%; bends ReH₉ groups"}, {"frequency_cm-1": 766, "symmetry": "B3g", "area_percent_of_strongest": "<1", "kinetic_energy_and_motion": "H 98%; bends ReH₉ groups"}, {"frequency_cm-1": 774, "symmetry": "B1g", "area_percent_of_strongest": "<1", "kinetic_energy_and_motion": "H 98%; bends ReH₉ groups"}, {"frequency_cm-1": 785, "symmetry": "Ag", "area_percent_of_strongest": "<1", "kinetic_energy_and_motion": "H 98%; bends ReH₉ groups"}, {"frequency_cm-1": 790, "symmetry": "Ag", "area_percent_of_strongest": "<1", "kinetic_energy_and_motion": "H 98%; bends ReH₉ groups"}, {"frequency_cm-1": 801, "symmetry": "B2g", "area_percent_of_strongest": "<1", "kinetic_energy_and_motion": "H 98%; bends ReH₉ groups"}, {"frequency_cm-1": 814, "symmetry": "B2g", "area_percent_of_strongest": "<1", "kinetic_energy_and_motion": "H 98%; bends ReH₉ groups"}, {"frequency_cm-1": 833, "symmetry": "B1g", "area_percent_of_strongest": "<1", "kinetic_energy_and_motion": "H 100%; bends ReH₉ groups"}, {"frequency_cm-1": 835, "symmetry": "B3g", "area_percent_of_strongest": "<1", "kinetic_energy_and_motion": "H 100%; bends ReH₉ groups"}, {"frequency_cm-1": 850, "symmetry": "B3g", "area_percent_of_strongest": "<1", "kinetic_energy_and_motion": "H 100%; bends ReH₉ groups"}, {"frequency_cm-1": 851, "symmetry": "B1g", "area_percent_of_strongest": "<1", "kinetic_energy_and_motion": "H 100%; bends ReH₉ groups"}, {"frequency_cm-1": 883, "symmetry": "B3g", "area_percent_of_strongest": "<1", "kinetic_energy_and_motion": "H 100%; bends ReH₉ groups"}, {"frequency_cm-1": 883, "symmetry": "B1g", "area_percent_of_strongest": "<1", "kinetic_energy_and_motion": "H 100%; bends ReH₉ groups"}, {"frequency_cm-1": 960, "symmetry": "B3g", "area_percent_of_strongest": "<1", "kinetic_energy_and_motion": "H 100%; bends ReH₉ groups"}, {"frequency_cm-1": 962, "symmetry": "B1g", "area_percent_of_strongest": "<1", "kinetic_energy_and_motion": "H 100%; bends ReH₉ groups"}, {"frequency_cm-1": 974, "symmetry": "B2g", "area_percent_of_strongest": "<1", "kinetic_energy_and_motion": "H 100%; bends ReH₉ groups"}, {"frequency_cm-1": 977, "symmetry": "Ag", "area_percent_of_strongest": "<1", "kinetic_energy_and_motion": "H 100%; bends ReH₉ groups"}, {"frequency_cm-1": 1029, "symmetry": "B2g", "area_percent_of_strongest": 7, "kinetic_energy_and_motion": "H 100%; bends ReH₉ groups"}, {"frequency_cm-1": 1030, "symmetry": "Ag", "area_percent_of_strongest": 5, "kinetic_energy_and_motion": "H 100%; bends ReH₉ groups"}, {"frequency_cm-1": 1035, "symmetry": "Ag", "area_percent_of_strongest": 18, "kinetic_energy_and_motion": "H 100%; bends ReH₉ groups"}, {"frequency_cm-1": 1036, "symmetry": "B2g", "area_percent_of_strongest": 4, "kinetic_energy_and_motion": "H 100%; bends ReH₉ groups"}, {"frequency_cm-1": 1051, "symmetry": "Ag", "area_percent_of_strongest": 13, "kinetic_energy_and_motion": "H 100%; bends ReH₉ groups"}, {"frequency_cm-1": 1052, "symmetry": "B2g", "area_percent_of_strongest": 4, "kinetic_energy_and_motion": "H 100%; bends ReH₉ groups"}, {"frequency_cm-1": 1060, "symmetry": "B3g", "area_percent_of_strongest": 4, "kinetic_energy_and_motion": "H 100%; bends ReH₉ groups"}, {"frequency_cm-1": 1060, "symmetry": "B1g", "area_percent_of_strongest": 10, "kinetic_energy_and_motion": "H 100%; bends ReH₉ groups"}, {"frequency_cm-1": 1067, "symmetry": "B1g", "area_percent_of_strongest": "<1", "kinetic_energy_and_motion": "H 100%; bends ReH₉ groups"}, {"frequency_cm-1": 1070, "symmetry": "B3g", "area_percent_of_strongest": 9, "kinetic_energy_and_motion": "H 100%; bends ReH₉ groups"}, {"frequency_cm-1": 1884, "symmetry": "B3g", "area_percent_of_strongest": "<1", "kinetic_energy_and_motion": "H 98%; stretches Re–H antisymmetrically"}, {"frequency_cm-1": 1895, "symmetry": "B1g", "area_percent_of_strongest": "<1", "kinetic_energy_and_motion": "H 98%; stretches Re–H antisymmetrically"}, {"frequency_cm-1": 1906, "symmetry": "Ag", "area_percent_of_strongest": "<1", "kinetic_energy_and_motion": "H 98%; stretches Re–H antisymmetrically"}, {"frequency_cm-1": 1923, "symmetry": "B2g", "area_percent_of_strongest": "<1", "kinetic_energy_and_motion": "H 99%; stretches Re–H antisymmetrically"}, {"frequency_cm-1": 1923, "symmetry": "Ag", "area_percent_of_strongest": "<1", "kinetic_energy_and_motion": "H 98%; stretches Re–H antisymmetrically"}, {"frequency_cm-1": 1946, "symmetry": "B2g", "area_percent_of_strongest": "<1", "kinetic_energy_and_motion": "H 99%; stretches Re–H antisymmetrically"}, {"frequency_cm-1": 1957, "symmetry": "B1g", "area_percent_of_strongest": "<1", "kinetic_energy_and_motion": "H 100%; stretches Re–H antisymmetrically"}, {"frequency_cm-1": 1961, "symmetry": "B3g", "area_percent_of_strongest": "<1", "kinetic_energy_and_motion": "H 100%; stretches Re–H antisymmetrically"}, {"frequency_cm-1": 1962, "symmetry": "B1g", "area_percent_of_strongest": 11, "kinetic_energy_and_motion": "H 100%; stretches Re–H antisymmetrically"}, {"frequency_cm-1": 1963, "symmetry": "B3g", "area_percent_of_strongest": 13, "kinetic_energy_and_motion": "H 100%; stretches Re–H antisymmetrically"}, {"frequency_cm-1": 1973, "symmetry": "Ag", "area_percent_of_strongest": 7, "kinetic_energy_and_motion": "H 100%; stretches Re–H antisymmetrically"}, {"frequency_cm-1": 1974, "symmetry": "B2g", "area_percent_of_strongest": 2, "kinetic_energy_and_motion": "H 100%; stretches Re–H antisymmetrically"}, {"frequency_cm-1": 2019, "symmetry": "B2g", "area_percent_of_strongest": 1, "kinetic_energy_and_motion": "H 100%; stretches Re–H antisymmetrically"}, {"frequency_cm-1": 2031, "symmetry": "Ag", "area_percent_of_strongest": 28, "kinetic_energy_and_motion": "H 100%; stretches Re–H"}, {"frequency_cm-1": 2056, "symmetry": "Ag", "area_percent_of_strongest": 12, "kinetic_energy_and_motion": "H 99%; stretches Re–H antisymmetrically"}, {"frequency_cm-1": 2071, "symmetry": "B2g", "area_percent_of_strongest": 12, "kinetic_energy_and_motion": "H 99%; stretches Re–H antisymmetrically"}, {"frequency_cm-1": 2092, "symmetry": "B2g", "area_percent_of_strongest": 2, "kinetic_energy_and_motion": "H 100%; stretches Re–H"}, {"frequency_cm-1": 2095, "symmetry": "Ag", "area_percent_of_strongest": 100, "kinetic_energy_and_motion": "H 100%; stretches Re–H"}], "optical_modes_by_where_symmetry_allows_them": {"Raman": "21Ag + 15B1g + 21B2g + 15B3g", "infrared": "20B1u + 14B2u + 20B3u", "neither Raman nor infrared": "15Au"}, "mean_electronic_permittivity": 2.87}, "ground_state": {"method": "r²SCAN", "program": "dft", "energy_above_hull_meV_per_atom": 0, "magnetic_order": "none"}, "notes_on_the_results": {"notes": ["Its lines under 50 cm⁻¹ aren't counted among the strongest, in the shares or in the efficiencies. They lie close to the laser's own line, and their areas go nearly as the inverse square of an unsure frequency. As calculated, and in percent of the strongest line above 50 cm⁻¹, the area is under 1 at 48 cm⁻¹.", "In the vibration at 2095 cm⁻¹, with the largest move of an atom taken as 0.1 Å, the first-order changes of length include +0.02 to +0.10 Å for Re–H (1.66 to 1.70 Å long, and changing most at 1.66).", "For the three strongest lines above 50 cm⁻¹, the sites with at least 15% of the kinetic energy are: H3 (53%) and H1 (22%) in the Ag line at 2095 cm⁻¹; H6 (29%), H1 (27%) and H2 (26%) in the Ag line at 2031 cm⁻¹; H6 (47%), H5 (22%) and H4 (19%) in the Ag line at 1035 cm⁻¹. An element's sites are numbered in the structure's order.", "A separate calculation of its harmonic spectrum, by frozen waves, found no imaginary mode at its own wavevectors."]}, "run_times": {"this_property": ["r²SCAN DFPT Γ-point phonons, permittivity and Born charges with their ground state (48 atoms, 24 k-points, further k-points of its own for the field's response): 81 s on 16 vCPUs (AMD EPYC).", "r²SCAN DFPT Raman tensors and χ⁽²⁾ with their ground state (48 atoms, 12 k-points, 16-point k-mesh for the density and further k-points of its own for the field's response): 65 s on 16 vCPUs (Intel Xeon).", "Together these used 39 vCPU-minutes."]}}